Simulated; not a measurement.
{"formula": "Rb2Hg3Se4", "space_group": "Ibam", "property": "spin–orbit splittings at the band edges", "method": {"name": "r²SCAN with spin–orbit coupling", "program": "dft", "known_error": "In our tests on 11 semiconductors with no atom heavier than tellurium, r²SCAN's split-off energies were typically 5% under the measured ones (in Carrier and Wei, arXiv:cond-mat/0403409), while its gaps are usually too narrow, and its spin splittings have had only one test against measurement (Sakano et al., arXiv:1205.3005)."}, "notes": ["The bands, and so the gap, were made self-consistent with spin–orbit coupling, with no atom moved.", "The crystal has an inversion, which with time reversal keeps every level twofold, so no band's spins are split.", "Coordinates of k are in the reciprocal axes of the conventional cell.", "The remaining notes are on the crystal's structure and ground state.", "The gap in r²SCAN+rVV10 is typically 20 to 30% too narrow, by our tests."], "structure": {"cell": {"a": 6.424, "b": 11.704, "c": 14.492}, "sites": [["Rb", "8j", 0.2294, 0.3804, 0], ["Hg", "4a", 0, 0, 0.25], ["Hg", "8g", 0, 0.3391, 0.25], ["Se", "16k", 0.2236, 0.1315, 0.133]], "relaxed_in": "r²SCAN+rVV10", "starting_structure": "a calculated one from the Materials Project"}, "values": {"r²SCAN_gap_without_the_coupling_eV": 1.64, "r²SCAN_gap_with_the_coupling_eV": 1.62, "valence_top_at": "near k = (0.33, 0.33, 0)", "conduction_bottom_at": "Γ", "valence_spin_splitting_meV": 0, "valence_spin_splitting_coefficient_α_eV_Å": 0, "conduction_spin_splitting_meV": 0, "conduction_spin_splitting_coefficient_α_eV_Å": 0}, "ground_state": {"method": "r²SCAN+rVV10", "program": "dft", "energy_above_hull_meV_per_atom": 0, "magnetic_order": "none"}, "notes_on_the_results": {"notes": ["Without the coupling, neither edge is a threefold level that lies clear of the other bands, so no split-off energy is given."]}, "run_times": {"this_property": ["r²SCAN single point, 2 runs (18 atoms): 17 s (24 k-points) and 22 s (80 k-points) on 4 vCPUs (AMD EPYC).", "r²SCAN single point with band energies (18 atoms, 24 k-points, bands at 59 k-points): 23 s on 16 vCPUs (AMD EPYC).", "r²SCAN single point with band energies, 2 runs (18 atoms, 24 k-points): 21 s (bands at 11 k-points) and 28 s (bands at 15 k-points) on 4 vCPUs (AMD EPYC).", "r²SCAN+SOC single point with band energies (18 atoms, 24 k-points, with a search for the band edges over many further k-points): 29 s on 16 vCPUs (AMD EPYC).", "Together these used 20 vCPU-minutes."]}}